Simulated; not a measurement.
{"formula": "Sc6Co5", "space_group": "Immm", "property": "magnetic moments under pressure", "method": {"name": "r²SCAN, from cells of slightly less and more volume with the shape and atoms relaxed, at 0 K", "program": "dft", "known_error": "In our tests of r²SCAN on three strongly magnetic metals, the net moment's fall with pressure was within 12% of the measured one in two of them, but three times too small in YFe₂, and in 29 crystals whose d ln m/d ln V was 1 or more, another meta-GGA found no magnetic order in half, and typically differed by a factor of two in the rest."}, "notes": ["The remaining notes are on the crystal's structure and ground state.", "r²SCAN puts the magnetic metals Cr, Fe and Co too low in energy beside many of their compounds, so one that has been made can seem unstable, most of all where that element is among its competing phases.", "r²SCAN can give a metal moments that are too large, or that the real one lacks, and can choose the wrong order."], "values": {"log_moment_slope_with_log_volume": 2.06, "hydrostatic_bulk_modulus_GPa": 87.6}, "structure": {"cell": {"a": 4.461, "b": 6.145, "c": 13.337}, "sites": [["Sc", "4g", 0, 0.2538, 0], ["Sc", "8l", 0, 0.2474, 0.3342], ["Co", "2b", 0, 0.5, 0.5], ["Co", "4i", 0, 0, 0.1649], ["Co", "4j", 0.5, 0, 0.3275]], "relaxed_in": "r²SCAN", "starting_structure": "a calculated one from the Alexandria database"}, "ground_state": {"method": "r²SCAN", "program": "dft", "energy_above_hull_meV_per_atom": 60, "magnetic_order": "antiferromagnetic"}, "notes_on_the_results": {"notes": ["With 2% less and more volume (steps of 0.02 in ln V), and the shape and atoms relaxed, in the same magnetic order, the pressure changes by +1.82 and −1.68 GPa, which is a bulk modulus of 87.6 GPa. Each 1% of volume changes a by 0.33%, b by 0.33% and c by 0.34%.", "The integral of the spin density's size, which is 0.80 μB per atom, changes by −4.21% when squeezed and by +4.04% when stretched, so d ln m/d ln V is 2.06."]}, "run_times": {"this_property": ["r²SCAN relaxation in a fixed cell, 6 runs (22 atoms, 252 k-points, spin-polarised): from 31 s (1 step) to 2.1 min (3 steps) on 16 vCPUs, summing to 8.8 min."]}}